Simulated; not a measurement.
{"formula": "Sm2NiSnO6", "space_group": "P2_1/c", "property": "Mössbauer parameters", "of": {"nucleus": "119Sn"}, "method": {"name": "r²SCAN", "program": "our DFT code", "known_error": "In our tests its isomer shifts missed 27 measured ones by 0.12 mm/s on average, and its splittings were typically a quarter off, and too large for tin(II)."}, "notes": ["The parameters are for atoms at rest. Velocities are for the γ ray of 23.87 keV. They are calculated without the U, on the structure and in the magnetic order that r²SCAN+U gave. The splitting has the sign of eQVzz, for the excited level's tabulated quadrupole moment Q of −132 mb (Stone, IAEA, INDC(NDS)-0833, 2021).", "The hyperfine field rests on the calculated magnetic order, leaves out its orbital and dipolar parts, and isn't given as a value. At Sb in Pd₂MnSb it was 15% too large (Phys. Rev. C 13, OSTI 7362589).", "The isomer shift is against CaSnO₃ or SnO₂, from the density at the nucleus by a straight line that is fitted to the measured shifts of 27 sites. How well it ranks similar crystals hasn't been tested. Any hyperfine field from the 4f moments of Sm is left out.", "Spin–orbit coupling is left out, which can move the gradients at and beside Sn. In our tests it moved some heavy elements' by next to nothing, and Bi's in Bi₂Se₃ by over half.", "The gradients are those of the magnetic state, whose order, uneven filling of the orbitals or slight distortion can give a site a gradient or an asymmetry that the structure's symmetry forbids.", "The remaining notes are on the crystal's structure and ground state.", "Sm is calculated as trivalent, with its 4f electrons held in the core, so their moment and levels are left out. Its PAW file is pslibrary's, regenerated with an added f projector that was set by agreement with VASP.", "Sm's empty 4f level may really lie below the conduction band, and narrow the gap.", "In our tests on oxides of divalent Mn or Ni, the gap in r²SCAN with a U was mostly too narrow, by up to 1.8 eV.", "The ground state's values with spin–orbit coupling are our DFT code's without it, plus the changes that VASP finds in r²SCAN+U, since our DFT code can't add it with our PAW files that hold 4f electrons in the core.", "r²SCAN+U can choose the wrong magnetic order, or give one to a crystal that really has none."], "values": {"sites": {"Sn": {"isomer_shift_mm_per_s": 0.19, "quadrupole_splitting_mm_per_s": 0.21, "Vzz_1e21_V_per_m2": -2.29, "asymmetry": 0.75, "Vzz_axis": "at 40° to its shortest bond (to O)", "contact_hyperfine_field_T": null}}}, "structure": {"cell": {"a": 5.455, "b": 5.754, "c": 9.496, "beta": 124.2}, "sites": [["Sm", "4e", 0.2291, 0.0655, 0.7491], ["Ni", "2a", 0, 0, 0], ["Sn", "2d", 0.5, 0, 0.5], ["O", "4e", 0.139, 0.1941, 0.4435], ["O", "4e", 0.2492, 0.7008, 0.4406], ["O", "4e", 0.3641, 0.041, 0.2509]], "relaxed_in": "r²SCAN+U (U = 2.4 eV on Ni)", "starting_structure": "a calculated one from the Alexandria database"}, "ground_state": {"method": "r²SCAN+U", "program": "our DFT code", "energy_above_hull_meV_per_atom": 21, "magnetic_order_without_4f_moments": "antiferromagnetic"}, "notes_on_the_results": {"notes": ["At Sn the calculation gives a contact hyperfine field of size 5.2 to 6.0 T.", "By Löwdin's projections, Sn's valence shell holds 0.80 s and 1.56 p electrons, of which the p orbital along the axis of Vzz holds 0.53 electrons, and the two across it 0.51 each on average. These counts move charge from anions to cations, so they compare only between sites with like neighbours, and to about 0.03 electron. In our tests an imbalance of under 0.2 electron followed the gradient poorly. In a few test crystals an s electron was worth about +3.6 mm/s of shift, and a p electron −0.4."]}, "run_times": {"this_property": ["Our DFT code, r²SCAN single point, 2 runs (40 atoms, spin-polarised): 12 s (24 k-points) and 41 s (96 k-points) on 16 vCPUs (AMD EPYC).", "Our DFT code, r²SCAN single point with electric field gradients (40 atoms, 96 k-points, spin-polarised): 67 s on 16 vCPUs (AMD EPYC).", "Our DFT code, r²SCAN single point (40 atoms, 96 k-points, spin-polarised): 84 s on 16 vCPUs (AMD EPYC).", "Together these used 54 vCPU-minutes."]}}